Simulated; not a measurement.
{"formula": "Pd5In2Sn", "space_group": "I4/mmm", "property": "electric field gradients and quadrupole couplings", "method": {"name": "r²SCAN", "program": "dft", "known_error": "In our tests on 74 crystals, 83 quadrupole couplings of various elements lay typically 10% from the measured ones, and within 25% four times in five, though small ones can be far off."}, "notes": ["Spin–orbit coupling is left out, which can move the gradients at and beside In and Sn. In our tests it moved some heavy elements' by next to nothing, and Bi's in Bi₂Se₃ by over half."], "caution": "Some of these results are doubtful; see the notes after them.", "values": {"sites": null}, "structure": {"cell": {"a": 4.615, "c": 12.628}, "sites": [["Pd", "2a", 0, 0, 0], ["Pd", "8g", 0, 0.5, 0.1249], ["In", "4e", 0, 0, 0.2403], ["Sn", "2b", 0, 0, 0.5]], "relaxed_in": "r²SCAN", "starting_structure": "a calculated one from the Alexandria database"}, "ground_state": {"method": "r²SCAN", "program": "dft", "energy_above_hull_meV_per_atom": 68, "magnetic_order": "none"}, "notes_on_the_results": {"notes": ["The gradients are for atoms at rest. Vzz is the tensor's principal value of largest size, in 10²¹ V/m², and η its asymmetry. C_Q is the size of eQVzz/h, for ¹¹⁵In, which has spin 9/2 and Q = +772 mb (Stone, IAEA, INDC(NDS)-0833, 2021). A site's number counts its element's sites in the structure's order. None is given as a value, since a gradient at In didn't settle.", "The gradient at In didn't settle, since its Vzz of about +0.01 changes by 0.10 on a coarser mesh of k-points.", "Vzz at other sites: Pd1 −0.58, Pd2 +3.91, Sn +3.28.", "At another element's site that isn't called unsure, a coarser mesh of k-points may change the gradient by up to a quarter, or by 0.04 × 10²¹ V/m² where it is small."]}, "run_times": {"this_property": ["r²SCAN single point with electric field gradients (8 atoms, 3,087 k-points): 10 s on 16 vCPUs (AMD EPYC).", "r²SCAN single point with electric field gradients (8 atoms, 1,600 k-points): 24 s on 4 vCPUs (AMD EPYC).", "Together these used 4.3 vCPU-minutes."]}}